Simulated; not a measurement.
{"formula": "Mo2NiIr", "space_group": "Pmm2", "property": "relaxed structure and formation energy", "method": {"name": "r²SCAN", "program": "dft", "known_error": "On magnetic metals in our tests, it missed measured formation enthalpies by 0.08 eV per atom and volumes by 2% on average. Its competing phases and elements may have used any of our builds. Put on one zero, their energies agreed within 0.13 meV per atom in nine of ten, but about one magnetic run in fifty ended in another state."}, "notes": ["A learned potential took the relaxation's first steps, and DFT finished it. No distortion of lower symmetry was looked for, except any that an order of spins or orbitals brings, so the crystal may be unstable against one.", "The values with spin–orbit coupling rest on a further run, with no atom moved and the spins started along c. All the others leave it out.", "The hull is built from a list of measured and predicted phases of these elements, in the same method. Most of those were relaxed by a learned potential and then loosely by DFT, which in a few left the potential's cell as it was.", "In our tests the cohesive energies of 22 transition metals missed by 0.4 eV per atom on average, and a compound carries its elements' errors in proportion.", "The states at the Fermi level are averaged over about 0.1 eV.", "A label such as Mo1 counts that element's sites, in the structure's order.", "The formation energy is relative to bcc Mo, ferromagnetic fcc Ni and fcc Ir.", "Our list of phases has no other structure of this formula, so none was compared."], "caution": "Some of these results are doubtful; see the notes after them.", "structure": {"cell": {"a": 2.711, "b": 4.327, "c": 4.753}, "sites": [["Mo", "1a", 0, 0, 0], ["Mo", "1b", 0, 0.5, 0.3432], ["Ni", "1c", 0.5, 0, 0.4934], ["Ir", "1d", 0.5, 0.5, 0.8255]], "relaxed_in": "r²SCAN", "before_relaxation": {"source": "a calculated one from the Alexandria database", "space_group": "Pmm2", "cell": {"a": 2.736, "b": 4.361, "c": 4.787}, "sites": [["Mo", "1a", 0, 0, 0], ["Mo", "1b", 0, 0.5, 0.3421], ["Ni", "1c", 0.5, 0, 0.4931], ["Ir", "1d", 0.5, 0.5, 0.8254]]}}, "values": {"formation_energy_eV_per_atom": -0.154, "energy_above_hull_meV_per_atom": 34, "cohesive_energy_eV_per_atom": 5.91, "band_gap_eV": 0.0, "states_at_fermi_level_per_eV_per_atom": 0.68, "unenhanced_sommerfeld_coefficient_mJ_per_K2_per_mol_of_atoms": 1.61, "density_g_per_cm3": 13.19, "volume_Å3_per_atom": 13.94, "magnetic_order": "ferromagnetic", "kind_of_order_is_decided_in_this_method": false, "net_moment_μB_per_formula_unit": 0.12, "formation_energy_with_spin_orbit_eV_per_atom": -0.155, "band_gap_with_spin_orbit_eV": 0.0, "states_at_fermi_level_with_spin_orbit_per_eV_per_atom": 0.69, "dimensions_of_bonding": 3, "is_polar": true, "nearest_neighbours_Å": {"Mo–Ni": 2.65, "Mo–Ir": 2.66}, "neighbours": {"Mo1": "4 Ir at 2.68 Å, 4 Ni (2 at 2.71 and 2 at 2.76 Å) and 4 Mo at 2.71 Å [anticuboctahedron]", "Mo2": "4 Ni at 2.65 Å, 4 Ir (2 at 2.66 and 2 at 2.81 Å) and 4 Mo at 2.71 Å [anticuboctahedron]", "Ni": "8 Mo (4 at 2.65, 2 at 2.71 and 2 at 2.76 Å), 2 Ir at 2.68 Å and 2 Ni at 2.71 Å [anticuboctahedron]", "Ir": "8 Mo (2 at 2.66, 4 at 2.68 and 2 at 2.81 Å), 2 Ni at 2.68 Å and 2 Ir at 2.71 Å [anticuboctahedron]"}, "lowest_mixture_of_other_formulas": [{"formula": "MoIr", "space_group": "Pmma", "share_of_atoms": 0.5, "formation_energy_eV_per_atom": -0.34, "structure_is_from": "the Materials Project"}, {"formula": "MoNi3", "space_group": "Pmmn", "share_of_atoms": 0.333, "formation_energy_eV_per_atom": -0.054, "structure_is_from": "the Materials Project"}, {"formula": "Mo", "share_of_atoms": 0.167}], "energy_above_that_mixture_meV_per_atom": 34}, "notes_on_the_results": {"notes": ["Its moments are too faint for the states to be ranked, so the kind of order isn't decided.", "DFT often gives a metal weak moments that the real one lacks, so this one's may not be real."]}, "run_times": {"relaxation_and_ground_state": ["The learned potential PET-OMat, first guess at the structure, which DFT may not use (4 atoms): 7 s on 4 vCPUs (AMD EPYC).", "r²SCAN single point, 20 runs: from 9 s (4 atoms, 540 k-points, light settings) to 47 s (8 atoms, 294 k-points, spin-polarised, light settings) on 4 vCPUs, summing to 6.7 min.", "r²SCAN relaxation, 2 runs (4 atoms, spin-polarised): 18 s (700 k-points, 5 steps) and 51 s (3,740 k-points, 6 steps) on 16 vCPUs (Intel Xeon).", "r²SCAN single point with band energies (4 atoms, 3,740 k-points, bands at 584 k-points, spin-polarised): 44 s on 16 vCPUs (Intel Xeon).", "r²SCAN single point with density of states (4 atoms, 2,808 k-points, spin-polarised): 30 s on 16 vCPUs (Intel Xeon).", "r²SCAN+SOC single point with density of states (4 atoms, 2,808 k-points): 69 s on 16 vCPUs (Intel Xeon).", "Together these used 84 vCPU-minutes."]}}